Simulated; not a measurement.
{"formula": "SrBi3CuS6", "space_group": "Pmc2_1", "property": "large polarons", "method": {"name": "r²SCAN, by Fröhlich's model and Feynman's solution of it, from the band masses, the Born charges and the vibrations at Γ", "program": "dft", "known_error": "In our tests on six simple semiconductors and halides, the electrons' coupling lay within 20% of the value that follows from measurements in five (listed by Devreese, arXiv:cond-mat/0004497) and was half of it in CuCl (whose measured phonon we took from memory), and holes, edges of d or f bands and compounds of Pb, Bi or Po weren't tested."}, "notes": ["Spin–orbit coupling is left out. Where an edge is made of the levels of Bi, other than s levels, it can change that carrier's mass severalfold, and the other values change with the mass.", "Masses are in electron masses, at the polar phonons' energy from each band edge, and α is the Fröhlich coupling. The model leaves out short-range forces, which can trap a carrier whatever its α.", "Here k is in the reciprocal vectors of the cell that is given.", "The remaining notes are on the crystal's structure and ground state.", "The ground state's two gaps alone don't show whether spin–orbit coupling has inverted the bands.", "r²SCAN puts Cu's and Ag's filled d levels too high, so such a compound's gap is typically 0.6 to 1.1 eV too narrow, and can close.", "With spin–orbit coupling a gap in r²SCAN is usually too narrow, unless the bands are inverted, so it needn't be nearer the real one than the gap without."], "caution": "Some of these results are doubtful; see the notes after them.", "values": {"electron_frohlich_coupling": 1.35, "electron_polaron_binding_meV": 34, "electron_polaron_mass_m_e": 0.56, "hole_frohlich_coupling": null, "hole_polaron_binding_meV": null, "hole_polaron_mass_m_e": null, "mean_longitudinal_polar_phonon_meV": 25}, "structure": {"cell": {"a": 4.016, "b": 11.135, "c": 11.792}, "sites": [["Sr", "2a", 0, 0.2476, 0], ["Bi", "2a", 0, 0.0758, 0.2981], ["Bi", "2b", 0.5, 0.2147, 0.6665], ["Bi", "2b", 0.5, 0.4356, 0.3346], ["Cu", "2a", 0, 0.4626, 0.5873], ["S", "2a", 0, 0.0534, 0.6059], ["S", "2a", 0, 0.3112, 0.4352], ["S", "2a", 0, 0.3741, 0.7634], ["S", "2b", 0.5, 0.1068, 0.8624], ["S", "2b", 0.5, 0.2014, 0.1964], ["S", "2b", 0.5, 0.4474, 0.031]], "relaxed_in": "r²SCAN", "starting_structure": "a guess, made by putting other elements into another crystal's structure, and relaxing or resizing it with learned potentials"}, "ground_state": {"method": "r²SCAN", "program": "dft", "energy_above_hull_meV_per_atom": 2, "magnetic_order": "none"}, "notes_on_the_results": {"notes": ["ε∞ is 10.39 and ε₀ is 76.3, and 1/ε∞ − 1/ε₀, as a mean over directions, is 0.0802. The longitudinal polar modes that screen most lie between 12 and 35 meV.", "Electrons, at a point near k = (0, 0.32, 0): the conductivity mass is 0.41, and α uses ⟨√m⟩² = 0.49. Summed over the polar modes, α is 1.35, and with a mean phonon of 25 meV the length √(ħ/2mω) is 17.8 Å. The polaron is bound by 33.6 meV, and its mass is 0.56. With the band's anisotropy, the coupling adds to the polaron's mass, to first order, as α = 1.71 would in a round band. By direction and band, the masses run from about 0.18 to 1.1 or more, so one mass stands for them only roughly. Another valley at a point near k = (0.21, 0, 0), 0.13 eV further from the gap, is left out.", "Holes, at a point near k = (0.04, 0.5, 0): the conductivity mass is 2.1, and α uses ⟨√m⟩² = 1.9. Summed over the polar modes, α is 2.65, and with a mean phonon of 25 meV the length √(ħ/2mω) is 9.0 Å. The polaron is bound by 67.8 meV, and its mass is 4.0. With the band's anisotropy, the coupling adds to the polaron's mass, to first order, as α = 3.17 would in a round band. By direction and band, the masses run from about 0.82 to 3.5 or more, so one mass stands for them only roughly. The conductivity mass and the polaron's mass are unsure, since they depend on how the band is interpolated and averaged between the calculated directions. None of these numbers for the holes counts as a value, since in r²SCAN another valley at Γ, or a flat stretch of the band, lies within 0.05 eV of their edge, and the model leaves that out.", "Each band within 0.12 eV of an edge is calculated out to 0.4 Å⁻¹ from it, and interpolated smoothly between the calculated directions. The conductivity mass is from the carriers' mean squared speed in those bands, by Boltzmann's weights. Their kT is set to two fifths of the phonons' energy, so that a parabolic band's current would be carried at that energy.", "For the coupling and the range of masses, a band is taken as a parabola in each direction, which understates α and the polaron's mass where it flattens further out. Where it doesn't reach the phonons' energy, the parabola is fitted where it comes nearest to that, and is rough. In the coupling, a split-off band counts by its Boltzmann factor at 300 K, or is left out if it's over 0.04 eV away and flat in some direction. A polaron's mass is the conductivity mass times the factor that Feynman's whole solution gives for the ellipsoid that best fits its band.", "With so narrow a calculated gap, ε∞ and a light band's mass can be far off, and the polarons' values with them.", "Spin–orbit coupling more than halves the gap in r²SCAN, so these values, which leave it out, may be far off."]}, "run_times": {"this_property": ["r²SCAN DFPT Γ-point phonons, permittivity and Born charges with their ground state (22 atoms, 60 k-points, 350-point k-mesh for the density and further k-points of its own for the field's response): 4.7 min on 16 vCPUs (AMD EPYC).", "r²SCAN DFPT Γ-point phonons with their ground state (22 atoms, 162 k-points): 7.6 min on 16 vCPUs (Intel Xeon).", "r²SCAN single point with band energies, 4 runs (22 atoms, 60 k-points): from 8 s (bands at 6 k-points) to 41 s (bands at 98 k-points) on 16 vCPUs, summing to 95 s.", "r²SCAN single point with band energies, 2 runs (22 atoms, 60 k-points, bands at 4 k-points): 22 to 23 s each on 4 vCPUs (AMD EPYC).", "Together these used 3.8 vCPU-hours."]}}